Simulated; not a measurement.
{"formula": "ScRhPdPt", "space_group": "Pmmm", "property": "Bader charges", "method": {"name": "r²SCAN, with Bader's analysis of the density", "program": "our DFT code", "known_error": "In our tests on over 100 crystals, our DFT code's and VASP's mean charges of an element differed by 0.01 e in the median, and by about 0.3 e at most, in perchlorates, where our DFT code's match a calculation with all the electrons."}, "notes": ["A Bader charge is not an oxidation state: in a salt it's usually smaller, and in an alloy it also counts how the atoms share the space.", "Our own script averages the atoms' charges, and gives any maximum of the density on a bond between two like atoms of a non-metal or metalloid to those atoms.", "Electrons between the atoms, as in an electride, count as an atom's unless the density has a maximum there.", "The values leave out spin–orbit coupling."], "values": {"mean_charges_e": {"Sc": 1.66, "Rh": -0.42, "Pd": -0.4, "Pt": -0.84}, "mean_basin_volumes_Å3": {"Sc": 9.4, "Rh": 16.7, "Pd": 16.3, "Pt": 19.2}}, "structure": {"cell": {"a": 3.934, "b": 3.926, "c": 3.985}, "sites": [["Sc", "1a", 0, 0, 0], ["Rh", "1f", 0.5, 0.5, 0], ["Pd", "1d", 0.5, 0, 0.5], ["Pt", "1g", 0, 0.5, 0.5]], "relaxed_in": "r²SCAN", "starting_structure": "a calculated one from the Alexandria database"}, "ground_state": {"method": "r²SCAN", "program": "our DFT code", "energy_above_hull_meV_per_atom": 42, "magnetic_order": "none"}, "run_times": {"this_property": ["Our DFT code, r²SCAN single point with Bader charges (4 atoms, 3,456 k-points): 33 s on 4 vCPUs (AMD EPYC)."]}}